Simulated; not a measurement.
{"reaction": "SeH(NCO) → SeH + NCO", "what": "Loss of NCO from hydrido(isocyanato)selenium as a radical, in the gas", "ligands": {"NCO": "isocyanato"}, "about": "Each species is calculated as one uncharged molecule in vacuum, in its lowest form found, whatever its form in a real solid, liquid or vapour. Molecules are chosen to fill series, and some have never been made.", "series": ["Loss of NCO from MH(NCO) as a radical, in the gas", "Loss of X from SeHX as a radical, in the gas", "Loss of NCO from Se(NCO)Z as a radical, in the gas"], "method": {"program": "The DFT code, in Gaussian basis sets, with all electrons and scalar relativity (X2C).", "structures": "Shapes, conformers and spins were searched with the learned potential OrbMol-v2. The lowest few of each spin were then relaxed in PBE0-D3(BJ), which also gave the harmonic vibrations. That used x2c-TZVPPall on C and H, and the energies' basis on other atoms.", "energies": "Single points on those structures, each with a search for lower electronic states, in x2c-TZVPPall (quadruple zeta from K on) with added diffuse functions, and with no counterpoise correction. Open shells are unrestricted, and so is a singlet where that lowers it. Each species has the spin that is lowest in ωB97M-V, which is the main method. ωB97M(2) is a double hybrid.", "CCSD(T)": "On restricted Hartree–Fock orbitals, in x2c-TZVPPall, plus MP2's change on going to x2c-QZVPPall with added diffuse functions. Hf to Hg instead have cc-pwCVTZ-PP and cc-pwCVQZ-PP, with core potentials. The valence is correlated, with any shells just under it, and the rest is frozen. It isn't extrapolated to a complete basis.", "thermal_terms": "An ideal gas at 1 bar, of rigid rotors with PBE0-D3(BJ)'s unscaled harmonic vibrations. The entropy of modes under about 100 cm⁻¹ is damped by Grimme's formula. Only one conformer counts, so entropies and free energies of floppy molecules are rough. All the methods share these terms, and the spin–orbit shift.", "charges_and_bond_orders": "Intrinsic charges and spin populations come from the DFT code's own form of intrinsic atomic orbitals, and bond orders are Wiberg–Mayer indices in similar orbitals.", "spin_orbit_coupling": "Only degenerate radicals' first-order lowering is counted, from their PBE0 orbitals, or for a free atom from the DFT code's built-in PBE atom."}, "check_against_measurements": "This reaction counts as unchecked, as the check had too few cases like it. On 36 measured main-group bond enthalpies (nearly all to H, halogens or alkyls, and none of them to Ga or In), ωB97M-V is off by a mean of 10 kJ/mol (3.1%), and passes the marks that were set beforehand.", "check_of_the_search": "Of 139 random reactions that were searched again, with 2.5 times the effort and other random starts, 0 of 263 species and 2 of 32 saddles came out over 4 kJ/mol lower. The largest fall in a barrier was 41 kJ/mol (13%). The reaction enthalpies moved by a mean of 0.1 kJ/mol (0.04%). That leaves out 1 whose repeat hadn't ended.", "products_less_reactants": {"enthalpy_at_298_K_kJ_per_mol": {"ωB97M-V": 239.2, "PBE0-D3(BJ)": 247.8, "r²SCAN-D4": 236.6, "ωB97M(2)": 249.6, "CCSD(T)": 239.3}, "agreement": "The 5 values agree on its sign. They span 13 kJ/mol, or 5% of ωB97M-V's.", "its_parts_kJ_per_mol": {"ωB97M-V electronic energy": 259.9, "spin–orbit shift": -11.1, "PBE0-D3(BJ) zero-point energy": -13.3, "heating to 298 K": 3.7}, "PBE0-D3(BJ)_entropy_at_298_K_J_per_mol_K": 132, "ωB97M-V_Gibbs_energy_at_1_bar_kJ_per_mol": {"298 K": 200, "500 K": 172, "700 K": 145}, "D3(BJ)_dispersion's_part_of_PBE0's_value_kJ_per_mol": 4.9}, "the_broken_bond_in_PBE0-D3(BJ)": {"ligand": "NCO", "distances_Å": {"Se–N": 1.833}, "bond_order": 0.87, "relaxed_force_constant_N_per_m": 291, "ligand's_intrinsic_charge_e": -0.34, "ligand's_Bader_charge_e": -0.5, "electronic_energy_to_part_the_unrelaxed_fragments_kJ_per_mol": 270, "their_relaxation_afterwards_kJ_per_mol": {"the rest": 0, "the ligand": -3}}, "ceilings_on_the_rate": {"method": "A rough ceiling, as no path was searched: the equilibrium constant, times the rate at which the two products would rejoin if every collision of hard spheres 5 Å across did so, and at most kT/h. A barrier to rejoining, a change of spin or the need to line up makes the real rate lower, perhaps by powers of ten. It's the forward rate alone, in the high-pressure limit, so a small molecule at a reactor's pressure can be far slower, and a surface far faster. The rates aren't checked against measurements, and an error of 10 kJ/mol changes one 8-fold at 300 °C. The methods share their entropies, whose error can be tenfold too, and isn't in the spread.", "200 °C": {"log10_of_the_rate_per_s": {"ωB97M-V": -9.6, "PBE0-D3(BJ)": -10.5, "r²SCAN-D4": -9.3, "ωB97M(2)": -10.7, "CCSD(T)": -9.6}, "spread_across_methods_in_powers_of_ten": 1.4, "in_ωB97M-V": {"set_by": "the products' parting", "ΔH_kJ_per_mol": 239, "log10_of_the_prefactor_of_exp(−ΔH/RT)_per_s": 16.9}}, "300 °C": {"log10_of_the_rate_per_s": {"ωB97M-V": -5.0, "PBE0-D3(BJ)": -5.8, "r²SCAN-D4": -4.7, "ωB97M(2)": -5.9, "CCSD(T)": -5.0}, "spread_across_methods_in_powers_of_ten": 1.2, "in_ωB97M-V": {"set_by": "the products' parting", "ΔH_kJ_per_mol": 239, "log10_of_the_prefactor_of_exp(−ΔH/RT)_per_s": 16.9}}, "400 °C": {"log10_of_the_rate_per_s": {"ωB97M-V": -1.7, "PBE0-D3(BJ)": -2.4, "r²SCAN-D4": -1.5, "ωB97M(2)": -2.5, "CCSD(T)": -1.7}, "spread_across_methods_in_powers_of_ten": 1.0, "in_ωB97M-V": {"set_by": "the products' parting", "ΔH_kJ_per_mol": 239, "log10_of_the_prefactor_of_exp(−ΔH/RT)_per_s": 16.8}}}, "species": [{"species": "SeH(NCO)", "name": "hydrido(isocyanato)selenium", "formula": "CHNOSe", "spin": "singlet", "starts_relaxed": {"by the learned potential": 24, "by DFT, until clearly higher": 4}, "in_PBE0-D3(BJ)": {"bonds_to_the_centre": [{"ligand": "H", "count": 1, "distances_Å": {"Se–H": 1.466}, "bond_order": 0.97, "relaxed_force_constant_N_per_m": 346, "ligand's_intrinsic_charge_e": 0.1}, {"ligand": "NCO", "count": 1, "distances_Å": {"Se–N": 1.833}, "bond_order": 0.87, "relaxed_force_constant_N_per_m": 291, "ligand's_intrinsic_charge_e": -0.34}], "angles_degrees": {"H–Se–N": [92]}, "centre's_charge_e": {"intrinsic": 0.24, "Bader": 0.58}, "dipole_moment_D": 2.38, "highest_filled_level_eV": -6.94, "orbital_gap_eV": 5.14, "zero_point_energy_kJ_per_mol": 54.5, "entropy_at_298_K_J_per_mol_K": 304, "strongest_harmonic_infrared_bands_[cm⁻¹,km/mol]": [[519, 12], [589, 18], [689, 22], [2348, 1306], [2432, 6]], "atoms_Å": "Se 0.000 0.000 0.000; H -0.925 0.978 0.580; O 2.524 -1.806 2.274; C 1.673 -1.104 1.898; N 0.780 -0.341 1.623"}}, {"species": "SeH", "name": "selenium monohydride", "formula": "HSe", "spin": "doublet", "⟨S²⟩_in_ωB97M-V": 0.753, "starts_relaxed": {"by the learned potential": 8, "by DFT, until clearly higher": 1}, "in_PBE0-D3(BJ)": {"bonds_to_the_centre": [{"ligand": "H", "count": 1, "distances_Å": {"Se–H": 1.468}, "bond_order": 0.99, "relaxed_force_constant_N_per_m": 346, "ligand's_intrinsic_charge_e": 0.09}], "centre's_charge_e": {"intrinsic": -0.09, "Bader": 0.09}, "centre's_intrinsic_spin_population": 1.02, "dipole_moment_D": 0.48, "highest_filled_level_eV": -6.99, "orbital_gap_eV": 2.6, "zero_point_energy_kJ_per_mol": 14.5, "entropy_at_298_K_J_per_mol_K": 205, "strongest_harmonic_infrared_bands_[cm⁻¹,km/mol]": [[2429, 10]], "atoms_Å": "Se 0.000 0.000 0.000; H -0.220 0.365 1.405"}}, {"species": "NCO", "name": "the neutral radical of the isocyanato ligand", "formula": "CNO", "smiles": "[N]=C=O", "spin": "doublet", "⟨S²⟩_in_ωB97M-V": 0.764}], "run_times": ["search over shapes, conformers and spins, with the learned potential OrbMol-v2, 3 runs (2 to 5 atoms): 10 to 40 s each on 4 vCPUs (AMD EPYC, Intel Xeon).", "PBE0-D3(BJ) relaxations and vibrations, in the DFT code, 3 runs (2 to 5 atoms): 8 to 116 s each on 4 vCPUs (AMD EPYC, Intel Xeon).", "single points in four functionals, with PBE0's charges and bond orders, in the DFT code, 3 runs (2 to 5 atoms): 10 to 28 s each on 4 vCPUs (AMD EPYC).", "CCSD(T) in a triple-zeta basis, and MP2 in a quadruple-zeta one, in the DFT code (5 atoms): 21 s on 8 vCPUs (AMD EPYC).", "CCSD(T) in a triple-zeta basis, and MP2 in a quadruple-zeta one, in the DFT code, 2 runs (2 to 3 atoms): 4 to 20 s each on 4 vCPUs (AMD EPYC).", "PBE0-D3(BJ) single points of the two unrelaxed fragments, in the DFT code (2 atoms): 8 s on 4 vCPUs (AMD EPYC)."]}